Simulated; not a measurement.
{"material": "amorphous SiO₂/largely crystalline HfO₂ with an oxide layer of 50% Ag and 50% Sn", "family": "dipole layers between amorphous silica and largely crystalline hafnia", "design": {"dopant": "Ag", "codopant": "Sn", "share": 50}, "added_cations_1e14_per_cm2": {"Ag": 3.63, "Sn": 3.63}, "method": "Learned potentials made this structure. NEP89 quenched the two films, and PET-MAD relaxed them, and then, with every mass set to 25 u, melted the middle of the stack at 5000 K, held it at 3200 K for 4.5 ps, cooled it to 1400 K in 9 ps and then to 100 K, and relaxed it. r²SCAN at 500 eV (PAW, Γ point, dipole correction) then relaxed it for up to 12 steps, towards 0.12 eV/Å. Atoms tagged 0 stayed where the potentials put them, and those tagged 2 moved as one body. The undoped stacks' and crystalline oxides' values were calculated beforehand in the DFT code, with the same PAW files. A threshold shift is the vacuum step of a blank, which is the same stack with a layer of HfO₂, less this stack's.", "check_against_measurements": "This method missed its check: for six elements, differences between mean shifts were 0.32 V off, where 0.25 was allowed and predicting no change gives 0.44. That supports a large change's direction, and not its size. The other quantities are unchecked. No measured shift was compared for Ag. No measured shift was compared for Sn.", "limits": "There is no silicon channel, gate metal or fixed charge, and the layer was put at the interface by hand. The potentials have no explicit long-range electrostatics. PET-MAD's energies favour large dipoles more than r²SCAN's do, so it probably exaggerates differences between layers. The slab's free faces can set its gap. The melt's height is fixed by an assumed volume for each oxide, which the added thickness mostly repeats.", "note": "This is one small glass. Its step scatters from glass to glass by 0.6 to 1.2 V, depending on the layer, so only the mean of many is a prediction. A state's shares are as the DFT code divides it among the atoms, and another division would give other shares.", "zero_of_the_shifts": "The blank only adds HfO₂ to HfO₂, which should shift nothing, yet its vacuum step lies 0.26 ± 0.05 V from that of the stack with no layer, for an unknown cause. So the zero of these shifts is unsure by about that much, and those from the blank were mostly more negative than the measured ones.", "threshold_shift_of_all_cells_V": {"mean": -0.548, "standard_error": 0.089, "cells": 108, "mean_from_the_stack_with_no_layer": -0.274}, "r2SCAN": {"vacuum_step_hafnia_less_silica_eV": -0.661, "slab_gap_eV": 0.496, "highest_filled_state_shares": {"O": 0.37, "Si": 0.01, "Hf": 0.01, "Sn": 0.01, "Ag": 0.6}, "lowest_empty_state_shares": {"O": 0.57, "Si": 0.03, "Hf": 0.0, "Sn": 0.02, "Ag": 0.38}, "threshold_shift_V": -1.161, "largest_force_left_eV_per_angstrom": 0.572, "dopants": {"Ag": {"effective_coordination_number": 2.93, "oxygen_bond_angstrom": 2.245, "share_of_its_oxygens_on_Si": 0.7, "share_of_its_oxygens_on_Hf": 0.2}, "Sn": {"effective_coordination_number": 4.41, "oxygen_bond_angstrom": 2.031, "share_of_its_oxygens_on_Si": 0.07, "share_of_its_oxygens_on_Hf": 0.86}}, "Si_O_Si_bridges": 44, "oxygens_on_one_Si": 8, "O_O_bonds": 0}, "structure_from_the_learned_potentials": {"cell_angstrom": [10.5, 10.5, 29.0], "elements": "O O Si O O O O O O Si Si Si Si O O Si O Si O O O Si Si O O Si O O Si O O O O Si O Si Si O O Si O O O O O O O O Si O O O Si O O O O Si Si Si Si O Si Si O O O O O Si O O Hf O O Hf O Hf Hf O O O Hf Hf O O Hf O Hf O Hf O O O Hf O Hf O O O O O Hf O O O O O O O O O O O O O O O O Hf O O Hf Hf O O O Hf O O Hf Hf O O O Hf O O Hf Hf O Hf Hf Hf O Sn Ag Sn Ag Ag O O O O Sn O Sn O O O Ag O", "tags": "110010010100100011101110111010101001111001101001011001010110000100111010212121212121211122222212111112212222111211112111111211222211222212212122111111111111111111", "positions_angstrom": [[9.829, 1.311, 13.305], [4.39, 8.737, 9.803], [0.344, 5.976, 6.174], [9.718, 9.804, 5.363], [2.92, 4.712, 11.425], [4.152, 6.838, 7.861], [7.251, 0.693, 5.247], [4.83, 3.715, 14.891], [0.529, 8.757, 7.481], [6.941, 10.044, 11.317], [0.458, 9.596, 8.854], [3.5, 6.407, 6.434], [4.273, 5.578, 11.592], [6.832, 5.11, 6.724], [0.654, 3.058, 7.906], [5.507, 4.121, 6.593], [6.913, 10.274, 9.728], [9.523, 8.424, 11.241], [7.466, 5.208, 9.044], [6.113, 8.684, 7.867], [2.147, 2.596, 9.868], [6.116, 4.262, 9.388], [5.906, 4.386, 13.867], [4.323, 5.068, 5.977], [9.23, 6.874, 11.475], [1.52, 9.808, 11.454], [6.555, 2.748, 16.719], [5.189, 3.599, 8.101], [0.767, 2.09, 9.186], [5.562, 2.706, 5.721], [5.13, 5.448, 12.964], [8.28, 10.356, 7.45], [7.081, 1.017, 11.959], [6.818, 10.139, 8.134], [4.544, 0.043, 5.331], [2.456, 3.119, 11.406], [5.215, 2.418, 15.827], [5.629, 9.3, 11.935], [9.683, 9.0, 9.701], [5.759, 1.071, 5.884], [3.595, 9.379, 7.481], [3.879, 7.139, 11.684], [6.666, 3.016, 10.266], [9.48, 6.137, 7.104], [1.029, 0.814, 11.63], [8.721, 3.647, 7.454], [3.735, 7.748, 5.472], [1.691, 9.353, 9.886], [0.486, 8.895, 5.847], [10.005, 2.108, 10.189], [7.15, 4.897, 14.758], [1.92, 6.02, 6.652], [4.563, 8.34, 8.285], [8.81, 3.052, 11.98], [1.916, 9.595, 5.402], [5.208, 5.232, 10.309], [0.292, 7.362, 5.278], [4.232, 8.669, 11.391], [7.29, 2.622, 11.71], [8.717, 0.44, 5.979], [3.476, 9.358, 5.853], [0.119, 4.393, 5.695], [10.071, 3.192, 6.69], [10.247, 2.056, 11.851], [9.642, 1.796, 5.977], [0.574, 0.648, 8.477], [0.383, 8.82, 12.07], [3.027, 9.555, 12.042], [3.599, 2.283, 12.089], [8.234, 5.179, 7.591], [8.231, 9.233, 11.828], [5.866, 0.78, 7.48], [6.618, 5.849, 22.226], [7.936, 5.348, 17.864], [4.869, 6.963, 21.935], [0.386, 1.537, 14.97], [6.617, 4.476, 23.698], [4.778, 4.683, 19.588], [1.37, 3.186, 23.326], [5.724, 8.722, 17.605], [3.12, 4.477, 23.697], [5.092, 5.789, 18.024], [8.369, 8.436, 23.322], [6.695, 1.68, 18.584], [1.372, 9.691, 21.74], [6.369, 3.3, 19.653], [8.255, 4.42, 19.64], [6.63, 0.418, 20.156], [3.118, 5.849, 22.224], [3.118, 9.726, 23.698], [10.119, 0.603, 22.222], [10.119, 4.479, 23.699], [3.119, 2.036, 23.753], [6.619, 7.286, 23.751], [1.584, 9.063, 19.639], [1.37, 4.44, 21.742], [8.314, 4.194, 16.226], [10.113, 5.183, 20.019], [3.383, 3.273, 19.265], [10.229, 8.275, 19.876], [9.779, 5.388, 15.68], [8.367, 4.441, 21.744], [8.369, 3.185, 23.326], [3.412, 8.338, 19.589], [10.119, 2.038, 23.75], [3.118, 7.285, 23.749], [4.869, 1.714, 21.936], [10.119, 7.288, 23.75], [8.667, 2.763, 18.608], [1.372, 4.789, 17.637], [9.431, 2.548, 16.093], [8.367, 9.69, 21.738], [9.925, 0.396, 19.908], [0.992, 2.44, 19.304], [10.073, 0.09, 16.373], [3.079, 0.347, 20.104], [8.368, 6.965, 21.935], [3.035, 5.61, 20.16], [6.68, 5.751, 20.122], [4.973, 9.551, 19.517], [1.523, 10.392, 18.101], [8.093, 0.257, 18.008], [10.152, 1.426, 18.058], [6.618, 0.6, 22.226], [6.677, 8.348, 19.926], [1.669, 2.922, 14.456], [10.118, 9.729, 23.692], [1.37, 8.436, 23.322], [4.868, 9.687, 21.741], [1.37, 1.717, 21.935], [8.584, 9.316, 19.631], [2.856, 1.539, 18.414], [4.87, 4.438, 21.74], [6.62, 2.036, 23.752], [6.62, 9.727, 23.697], [4.869, 8.433, 23.325], [1.398, 7.882, 17.64], [8.369, 1.716, 21.935], [3.118, 0.6, 22.226], [1.468, 4.347, 19.607], [1.368, 6.966, 21.934], [6.633, 7.014, 18.382], [10.118, 5.851, 22.226], [4.87, 3.185, 23.324], [3.852, 2.559, 16.758], [1.107, 9.33, 16.254], [3.606, 0.902, 13.692], [2.425, 3.795, 16.008], [10.378, 5.134, 11.542], [9.491, 6.64, 13.726], [1.391, 2.091, 16.923], [4.864, 0.772, 18.266], [5.399, 1.044, 15.05], [1.875, 0.059, 14.939], [7.436, 9.445, 16.482], [2.457, 5.65, 15.397], [0.886, 6.353, 16.391], [0.359, 7.85, 15.167], [0.898, 3.281, 12.018], [8.319, 8.127, 17.793], [7.578, 0.629, 14.294], [6.413, 3.218, 12.906]]}, "structure_after_r2SCAN": {"cell_angstrom": [10.5, 10.5, 29.0], "elements": "O O Si O O O O O O Si Si Si Si O O Si O Si O O O Si Si O O Si O O Si O O O O Si O Si Si O O Si O O O O O O O O Si O O O Si O O O O Si Si Si Si O Si Si O O O O O Si O O Hf O O Hf O Hf Hf O O O Hf Hf O O Hf O Hf O Hf O O O Hf O Hf O O O O O Hf O O O O O O O O O O O O O O O O Hf O O Hf Hf O O O Hf O O Hf Hf O O O Hf O O Hf Hf O Hf Hf Hf O Sn Ag Sn Ag Ag O O O O Sn O Sn O O O Ag O", "tags": "110010010100100011101110111010101001111001101001011001010110000100111010212121212121211122222212111112212222111211112111111211222211222212212122111111111111111111", "positions_angstrom": [[9.686, 1.492, 13.145], [4.387, 8.689, 9.814], [0.344, 5.976, 6.174], [9.718, 9.804, 5.363], [2.898, 4.715, 11.305], [4.152, 6.838, 7.861], [7.251, 0.693, 5.247], [4.374, 3.986, 14.828], [0.529, 8.757, 7.481], [6.953, 10.116, 11.319], [0.458, 9.596, 8.854], [3.5, 6.407, 6.434], [4.232, 5.618, 11.448], [6.832, 5.11, 6.724], [0.654, 3.058, 7.906], [5.507, 4.121, 6.593], [6.92, 10.323, 9.728], [9.548, 8.56, 11.312], [7.465, 5.15, 9.058], [6.113, 8.684, 7.867], [2.128, 2.537, 9.92], [6.031, 4.343, 9.383], [5.658, 4.43, 13.942], [4.323, 5.068, 5.977], [9.156, 7.052, 11.643], [1.636, 9.867, 11.515], [5.823, 2.779, 16.706], [5.189, 3.599, 8.101], [0.758, 2.069, 9.184], [5.562, 2.706, 5.721], [5.201, 5.34, 12.701], [8.28, 10.356, 7.45], [6.859, 1.08, 12.007], [6.818, 10.139, 8.134], [4.544, 0.043, 5.331], [2.321, 3.188, 11.412], [4.418, 2.738, 15.863], [5.718, 9.225, 11.916], [9.726, 8.967, 9.72], [5.759, 1.071, 5.884], [3.595, 9.379, 7.481], [3.821, 7.15, 11.734], [6.279, 3.184, 10.511], [9.48, 6.137, 7.104], [1.37, 0.903, 11.99], [8.721, 3.647, 7.454], [3.735, 7.748, 5.472], [1.703, 9.502, 9.924], [0.486, 8.895, 5.847], [10.072, 1.947, 10.287], [6.702, 5.137, 14.934], [1.92, 6.02, 6.652], [4.563, 8.34, 8.285], [8.566, 3.253, 11.79], [1.916, 9.595, 5.402], [5.085, 5.466, 10.079], [0.292, 7.362, 5.278], [4.287, 8.646, 11.402], [7.04, 2.703, 11.857], [8.717, 0.44, 5.979], [3.476, 9.358, 5.853], [0.119, 4.393, 5.695], [10.071, 3.192, 6.69], [9.972, 2.376, 11.842], [9.642, 1.796, 5.977], [0.574, 0.648, 8.477], [0.429, 8.958, 12.094], [3.13, 9.556, 12.072], [3.423, 2.469, 12.358], [8.234, 5.179, 7.591], [8.321, 9.484, 11.84], [5.866, 0.78, 7.48], [5.984, 6.179, 22.402], [7.271, 5.703, 18.042], [4.236, 7.292, 22.111], [-0.316, 1.813, 15.045], [5.983, 4.806, 23.874], [4.137, 5.017, 19.773], [0.737, 3.515, 23.502], [5.085, 9.083, 17.786], [2.486, 4.806, 23.873], [4.441, 6.133, 18.211], [7.736, 8.765, 23.498], [6.021, 1.986, 18.674], [0.738, 10.02, 21.916], [5.755, 3.62, 19.716], [7.612, 4.752, 19.789], [5.995, 0.758, 20.288], [2.484, 6.179, 22.4], [2.485, 10.056, 23.874], [9.485, 0.932, 22.398], [9.485, 4.808, 23.875], [2.486, 2.365, 23.929], [5.986, 7.615, 23.927], [0.97, 9.414, 19.847], [0.737, 4.77, 21.919], [7.768, 4.462, 16.455], [9.472, 5.489, 20.179], [2.754, 3.591, 19.444], [9.592, 8.646, 20.029], [9.226, 5.681, 15.975], [7.734, 4.77, 21.92], [7.736, 3.515, 23.502], [2.784, 8.675, 19.806], [9.486, 2.367, 23.926], [2.484, 7.615, 23.925], [4.236, 2.044, 22.112], [9.486, 7.618, 23.926], [8.053, 3.198, 18.515], [0.739, 5.14, 17.846], [8.72, 2.821, 15.946], [7.734, 10.02, 21.914], [9.262, 0.761, 20.065], [0.35, 2.759, 19.432], [9.486, 0.394, 16.492], [2.427, 0.696, 20.255], [7.735, 7.295, 22.111], [2.395, 5.929, 20.326], [6.05, 6.068, 20.291], [4.334, 9.888, 19.704], [0.893, 10.735, 18.264], [7.487, 0.598, 18.153], [9.502, 1.717, 18.24], [5.985, 0.929, 22.402], [6.036, 8.669, 20.102], [0.976, 3.216, 14.543], [9.485, 10.058, 23.868], [0.736, 8.765, 23.498], [4.235, 10.017, 21.917], [0.737, 2.047, 22.112], [7.931, 9.648, 19.822], [2.218, 1.894, 18.577], [4.236, 4.768, 21.917], [5.986, 2.365, 23.928], [5.986, 10.056, 23.873], [4.236, 8.763, 23.501], [0.847, 8.227, 17.85], [7.735, 2.046, 22.111], [2.485, 0.93, 22.403], [0.835, 4.661, 19.815], [0.735, 7.295, 22.11], [5.984, 7.335, 18.56], [9.484, 6.18, 22.403], [4.236, 3.514, 23.5], [3.152, 3.041, 16.856], [0.554, 9.674, 16.465], [2.586, 1.253, 13.68], [1.563, 4.106, 16.18], [10.439, 5.442, 11.778], [9.1, 6.763, 13.898], [0.675, 2.413, 17.025], [4.19, 1.115, 18.401], [4.167, 1.346, 15.036], [1.322, 0.381, 15.078], [6.779, 9.768, 16.671], [1.752, 5.927, 15.521], [0.305, 6.728, 16.625], [-0.177, 8.207, 15.359], [0.756, 3.446, 11.941], [7.674, 8.46, 17.934], [6.274, 0.55, 14.364], [6.376, 3.11, 13.293]]}, "run_times": ["melt and quench of 2 cells with the learned potential PET-MAD, 64 runs (162 atoms): 2,588 to 4,811 s each on 4 vCPUs (AMD EPYC, Intel Xeon).", "r²SCAN relaxation, 127 runs (162 atoms): 123 to 1,212 s each on 16 vCPUs (AMD EPYC, Intel Xeon).", "HSE06 single point, 3 runs (162 atoms): 427 to 565 s each on 16 vCPUs (AMD EPYC)."]}